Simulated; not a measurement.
{"property": "binding of a point defect to a dislocation", "host": "Si", "host_structure": "diamond-cubic", "dislocation": "Frank partial of interstitial type", "burgers_vector": "1/3⟨111⟩, 3.14 Å long", "line": "⟨110⟩", "fault_plane": "{111}", "form": "5/7 ring, with every atom fourfold (rings as seen along the line)", "defect": "As in place of Si", "series": ["Substitutes for Si, and its vacancy, at the Frank partial of interstitial type in Si, by defect", "As in place of Si at the dislocations of Si, by dislocation", "Substitutional As at the Frank partial of interstitial type in diamond-cubic elements, by host"], "definition": "The defect's energy in the perfect crystal less that at its best place found at the core, each over the same cell without it, so that a positive value means attraction. The defect is defined by the atoms added and removed, and may take any shape. The main value has the Fermi level at the middle of each method's own gap, and on each side the charge that HSE06 makes stable there, among those found. The cores' own bands keep their filling.", "cell": "A periodic cell of 624 atoms, 15.4 Å long along the line, has two straight dislocations of opposite sign, joined by a ribbon of extrinsic stacking fault. Each lies 19 Å from the nearest other, and the cell was strained to cancel its mean stress, except along the line. One dislocation takes the defect.", "method": "Plane-wave PAW DFT in our DFT code, at 0 K, with no vibrations or spin–orbit coupling. Every run has a cutoff of 330 eV (the middle of its fade, and below the program's default for many elements) and Gaussian smearing of 0.01 eV. r²SCAN relaxed the structures, at its own lattice. The values in HSE06 and a dielectric-dependent r²SCAN hybrid (8.5% exact exchange, which is 1/ε∞ in r²SCAN) are single points on those. Each supercell's energy follows our DFT code's search for lower electronic states, magnetic ones included. The reference is a perfect supercell of 576 atoms with the same length along the line. Forces are under 0.02 eV/Å, at the k-point (¼, ¼, ¼). Charged cells have Kumagai and Oba's correction, with r²SCAN's static permittivity (a mean of 11.7), and the two cells are aligned by the potential at the atoms farthest from the cores. A charge counts only where our own test finds its carriers bound to the defect, and not spread through the cell or along a core. A carrier that only a hybrid's own relaxation would trap is missed.", "search": "At the core the learned potential PET-MAD made 66 relaxations, from unlike sites and from random leaps. At each charge of the main search another learned potential relaxed 46 starts. DFT relaxed 12 structures: the lowest of those and some sites picked for their strain or bonding, and at other charges its own lowest and some with a bond opened. The perfect crystal was searched likewise, with 3 in DFT.", "known_errors": "This kind of calculation missed its small check against measurements. In Si, r²SCAN binds neutral O 44% and neutral B 90% more strongly than measured, and neutral Au 53% more weakly, though measurements average over sites. A weaker check of sites, mostly against images of nitride alloys, passed with 9 of 10: in eight cases in GaN, AlN and diamond (four from one experiment) r²SCAN puts the solute on the observed side of the core, as its size alone would, and in GaN it picks the dislocation that gathers more Al, but not the one that gathers more Mg. Binding energies in other hosts, and the charge levels, are unchecked. In 15 repeats, a cell with 1.8 times the atoms changed r²SCAN's binding by 0.025 eV (3%) on average, and by up to 0.08 eV (20%) for a charged dopant in GaAs. In 5, a longer line changed it by 0.016 eV (1%) on average. In 29 random cases, two searches from different seeds, one twice as wide and neither with exchanges of atoms, gave main values within 0.05 eV in 25. For a vacancy and an interstitial in SiC they differed by 0.6 and 0.7 eV (19 and 66%). In 6 cases the energy at some charge differed by over 0.1 eV, so the other charges and the levels are less sure. On 67 bindings in 14 semiconductors, r²SCAN in VASP differed by 0.024 eV (2%) on average, and at most by 0.18 eV (43%), for Cu in InP. That leaves out five in which VASP ended in another spin state, and those in which it gave no value. In 58 tests of r²SCAN, PBEsol and RPBE on small cells, these settings gave forces within 0.5% of those at 600 eV with the default cores.", "charge": {"at_the_core": 1, "in_the_perfect_crystal": 1}, "binding_energy_eV": {"r²SCAN": 0.32, "HSE06": 0.33, "dielectric-dependent r²SCAN hybrid": 0.33}, "agreement": "All find attraction. They span 0.01 eV, or 3% of their mean size.", "by_charge": {"+1": {"r²SCAN at the core": "4 Si at 2.31–2.38 Å, 0.0 μB", "r²SCAN in the perfect crystal": "4 Si at 2.42 Å, 0.0 μB", "binding_eV": {"r²SCAN": 0.32, "HSE06": 0.33}}, "0": {"r²SCAN at the core": "leaves electrons in a band", "r²SCAN in the perfect crystal": "leaves electrons in a band"}, "−1": {"r²SCAN at the core": "leaves electrons in a band", "r²SCAN in the perfect crystal": "leaves electrons in a band"}}, "charge_levels": {"about": "Transitions between the charges that count, in eV above the perfect crystal's valence edge, so with no shallow, hydrogen-like ones. HSE06 has only the charges that r²SCAN makes stable in or near its gap, at the core or in the crystal. The core's are given only within the window in which the clean core stays neutral, as judged by the clean array's bands and by opening a bond to trap two carriers.", "r²SCAN": {"crystal's_gap": 0.77, "in_the_perfect_crystal": "none found", "window": [0.16, 0.42], "at_the_core": "none found", "binding_eV_with_the_Fermi_level_at_the_window's_ends": [0.32, 0.32]}, "HSE06": {"crystal's_gap": 1.15, "in_the_perfect_crystal": "none found", "window": [0.19, 0.8], "at_the_core": "none found", "binding_eV_with_the_Fermi_level_at_the_window's_ends": [0.33, 0.33]}}, "by_place": {"about": "r²SCAN's binding at each unlike place that it relaxed, with the charge +1 there and in the perfect crystal.", "columns": ["x from the core's middle (Å)", "y", "the clean site's volume (% over the crystal's)", "nearest atoms", "binding (eV)"], "rows": [[3.0, -1.6, -11.2, "4 Si at 2.31–2.38 Å", 0.32], [1.8, -2.0, -0.7, "4 Si at 2.37–2.45 Å", 0.3], [3.0, 0.7, -11.9, "4 Si at 2.31–2.38 Å", 0.29], [0.2, -0.4, -2.9, "4 Si at 2.37–2.50 Å", 0.16], [8.1, 10.1, 0.0, "4 Si at 2.40–2.44 Å", 0.03, "between the dislocations"], [-2.8, 2.4, 10.2, "4 Si at 2.44–2.69 Å", -0.01]]}, "structures_in_r²SCAN": {"about": "Of the main states. Atoms are given in Å from the guest, with z along the line, and at the core y normal to {111}. The crystal's nearest neighbours are 2.36 Å apart. A Löwdin charge depends on its basis, and suits only a comparison of the two places.", "clean_core": {"period_ang": 3.85, "in_7.70_ang_of_line": {"rings_of_3_4_5_or_7_atoms": {"5": 4, "7": 6}, "atoms_without_their_four_usual_neighbours": {}}, "shortest_and_longest_bonds_ang": {"Si–Si": [2.26, 2.54]}, "least_and_greatest_bond_angle_deg": [86, 133]}, "at_the_core": {"ang_from_the_core's_middle": 3.4, "side": "the extra half-plane's (compressed)", "clean_site's_Voronoi_volume_percent_over_the_crystal's": -11.2, "clean_site's_neighbours": {"Si": 4}, "electron's_potential_energy_at_the_clean_site_over_the_far_atoms'_eV": 0.57, "nearest_atoms": "4 Si at 2.31–2.38 Å", "ang_off_its_site": 0.02, "host_atoms_that_moved_over_0.3_bonds": 0, "Lowdin_charge_e": 0.08, "moment_added_to_the_cell_muB": 0.0, "charge_correction_eV": 0.06, "atoms": ["As 0.00 0.00 0.00", "Si -0.09 2.31 -0.06", "Si 2.16 -0.86 0.08", "Si -1.24 -0.48 1.96", "Si -1.24 -0.50 -1.97", "Si -2.38 2.46 -0.18", "Si -2.90 1.20 1.69", "Si -1.51 -2.78 -1.69", "Si 3.10 -0.03 -1.86", "Si -0.42 -3.63 0.24", "Si 1.88 -3.15 0.21", "Si 0.91 3.04 1.91", "Si 3.10 -0.03 2.02", "Si 0.91 3.04 -1.97", "Si -2.89 1.20 -2.17", "Si -1.50 -2.78 2.16", "Si 0.00 0.00 3.86", "Si 0.00 0.00 -3.86"]}, "in_the_perfect_crystal": {"nearest_atoms": "4 Si at 2.42 Å", "ang_off_its_site": 0.0, "host_atoms_that_moved_over_0.3_bonds": 0, "Lowdin_charge_e": 0.04, "moment_added_to_the_cell_muB": 0.0, "charge_correction_eV": 0.07, "atoms": ["As 0.00 0.00 0.00", "Si 0.00 2.42 0.00", "Si -2.29 -0.81 0.00", "Si 1.14 -0.81 1.98", "Si 1.14 -0.81 -1.98", "Si 3.35 0.01 -1.92", "Si 1.11 -3.16 -1.92", "Si 1.11 -3.16 1.92", "Si 3.35 0.01 1.92", "Si -3.34 0.01 1.94", "Si -2.22 -3.16 0.00", "Si -3.34 0.01 -1.94", "Si 2.24 3.15 0.00", "Si -1.12 3.15 1.94", "Si -0.01 0.01 -3.86", "Si -1.12 3.15 -1.94", "Si -0.01 0.01 3.86"]}}, "run_times": ["r²SCAN relaxation of the host alone in the dipole's cell, with a search for lower electronic states, in our DFT code (624 atoms): 403 s on 32 vCPUs (AMD EPYC).", "a search of a defect's sites and shapes, with the learned potential PET-MAD, 2 runs (576 to 624 atoms): 205 to 247 s each on 16 vCPUs (AMD EPYC, Intel Xeon).", "r²SCAN relaxation of the defect in the dipole's cell, with a search for lower electronic states, in our DFT code, 12 runs (624 atoms): 534 to 1,546 s each on 32 vCPUs (AMD EPYC, Intel Xeon).", "relaxations with a learned potential, and not DFT, 6 runs (576 to 624 atoms): 4 to 10 s each on one shared H100.", "HSE06 single point of the defect in the dipole's cell, with a search for lower electronic states, in our DFT code (624 atoms): 56 s on one H200.", "HSE06 single point of the host alone in the dipole's cell, with a search for lower electronic states, in our DFT code (624 atoms): 51 s on one H200.", "r²SCAN relaxation of carriers that the clean core traps, in the dipole's cell, with a search for lower electronic states, in our DFT code, 2 runs (624 atoms): 420 to 443 s each on 32 vCPUs (AMD EPYC).", "dielectric-dependent r²SCAN hybrid single point of the defect in the dipole's cell, with a search for lower electronic states, in our DFT code (624 atoms): 79 s on one H200.", "dielectric-dependent r²SCAN hybrid single point of the host alone in the dipole's cell, with a search for lower electronic states, in our DFT code (624 atoms): 70 s on one H100.", "r²SCAN relaxation of the host alone in the perfect supercell, with a search for lower electronic states, in our DFT code (576 atoms): 321 s on 32 vCPUs (AMD EPYC).", "r²SCAN relaxation of the defect in the perfect supercell, with a search for lower electronic states, in our DFT code, 3 runs (576 atoms): 337 to 852 s each on 32 vCPUs (AMD EPYC).", "HSE06 single point of the defect in the perfect supercell, with a search for lower electronic states, in our DFT code (576 atoms): 52 s on one H200.", "HSE06 single point of the host alone in the perfect supercell, with a search for lower electronic states, in our DFT code (576 atoms): 47 s on one H100.", "dielectric-dependent r²SCAN hybrid single point of the defect in the perfect supercell, with a search for lower electronic states, in our DFT code (576 atoms): 69 s on one H200.", "dielectric-dependent r²SCAN hybrid single point of the host alone in the perfect supercell, with a search for lower electronic states, in our DFT code (576 atoms): 56 s on one H200.", "HSE06 single point of the defect in the dipole's cell, with a search for lower electronic states, in our DFT code (624 atoms): 60 s on one H100."]}